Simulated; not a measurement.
{"formula": "Ho6FeSb2", "space_group": "P-62m", "property": "Mössbauer parameters", "of": {"nucleus": "121Sb"}, "method": {"name": "r²SCAN+rVV10", "program": "our DFT code", "known_error": "In our tests its isomer shifts missed 16 measured ones by 0.5 mm/s on average, and its quadrupole couplings missed 83 measured ones of various elements, three of them Sb's, by 10% in the median."}, "notes": ["The parameters are for atoms at rest. Velocities are for the γ ray of 37.13 keV. The coupling is eQVzz, for the ground level's tabulated quadrupole moment Q of −543 mb (Stone, IAEA, INDC(NDS)-0833, 2021).", "The hyperfine field rests on the calculated magnetic order, leaves out its orbital and dipolar parts, and isn't given as a value. At Sb in Pd₂MnSb it was 15% too large (Phys. Rev. C 13, OSTI 7362589).", "The isomer shift is against InSb, from the density at the nucleus by a straight line that is fitted to the measured shifts of 16 sites. In our tests that line put InSb itself at +0.47 mm/s, and not at zero. How well it ranks similar crystals hasn't been tested. Any hyperfine field from the 4f moments of Ho is left out.", "Spin–orbit coupling is left out, which can move the gradients at and beside Sb. In our tests it moved some heavy elements' by next to nothing, and Bi's in Bi₂Se₃ by over half.", "The gradients are those of the magnetic state, whose order, uneven filling of the orbitals or slight distortion can give a site a gradient or an asymmetry that the structure's symmetry forbids.", "The remaining notes are on the crystal's structure and ground state.", "Ho is calculated as trivalent, with its 4f electrons held in the core, so their moment and levels are left out. Its PAW file is pslibrary's, regenerated with an added f projector that was set by agreement with VASP.", "r²SCAN puts the magnetic metals Cr, Fe and Co too low in energy beside many of their compounds, so one that has been made can seem unstable, most of all where that element is among its competing phases.", "The ground state's values with spin–orbit coupling are our DFT code's without it, plus the changes that VASP finds in r²SCAN, since our DFT code can't add it with our PAW files that hold 4f electrons in the core.", "r²SCAN+rVV10 can give a metal moments that are too large, or that the real one lacks, and can choose the wrong order."], "caution": "The crystal's structure or ground state is in some doubt; see the notes after the results.", "values": {"sites": {"Sb": {"isomer_shift_mm_per_s": 1.8, "quadrupole_coupling_mm_per_s": 0.92, "Vzz_1e21_V_per_m2": -2.1, "asymmetry": 0, "Vzz_axis": "along c", "contact_hyperfine_field_T": null}}}, "structure": {"cell": {"a": 8.124, "c": 4.114}, "sites": [["Ho", "3f", 0.4011, 0, 0], ["Ho", "3g", 0.7627, 0, 0.5], ["Fe", "1a", 0, 0, 0], ["Sb", "2d", "1/3", "2/3", 0.5]], "relaxed_in": "r²SCAN+rVV10", "starting_structure": "a measured one from the Crystallography Open Database"}, "ground_state": {"method": "r²SCAN+rVV10", "program": "our DFT code", "energy_above_hull_meV_per_atom": 6, "magnetic_order_without_4f_moments": "ferrimagnetic", "kind_of_order_is_decided_in_this_method": false}, "notes_on_the_results": {"notes": ["At Sb the calculation gives a contact hyperfine field of −2.5 T, counted as positive along the crystal's net spin moment.", "By Löwdin's projections, Sb's valence shell holds 1.48 s and 3.89 p electrons, of which the p orbital along the axis of Vzz holds 1.31 electrons, and the two across it 1.29 each on average. These counts move charge from anions to cations, so they compare only between sites with like neighbours, and to about 0.03 electron. In our tests an imbalance of under 0.2 electron followed the gradient poorly. In a few test crystals an s electron was worth about −19 mm/s of shift, and a p electron +1.", "The remaining notes are on the crystal's structure and ground state.", "The magnetic order is undecided, since the lowest states are too close to rank with confidence."]}, "run_times": {"this_property": ["Our DFT code, r²SCAN+rVV10 single point with electric field gradients, 2 runs (9 atoms, spin-polarised): 81 s (1,024 k-points) and 1.9 min (2,000 k-points) on 16 vCPUs (AMD EPYC).", "Our DFT code, r²SCAN+rVV10 single point (9 atoms, 576 k-points, spin-polarised): 62 s on 16 vCPUs (AMD EPYC).", "Together these used 68 vCPU-minutes."]}}